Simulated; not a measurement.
{"formula": "Ti2O(PO4)2·2H2O", "space_group": "P-1", "property": "electric field gradients and quadrupole couplings", "method": {"name": "r²SCAN", "program": "dft", "known_error": "In our tests on 74 crystals, 83 quadrupole couplings of various elements lay typically 10% from the measured ones, and within 25% four times in five, though small ones can be far off."}, "notes": ["The gradients are for atoms at rest. Vzz is the tensor's principal value of largest size. A coupling is the size of eQVzz/h, for the isotope's tabulated quadrupole moment Q (Stone, IAEA, INDC(NDS)-0833, 2021). A site's number counts its element's sites in the structure's order.", "Our tests had no ²H. Where water or a CH₃, NH₃ or NH₄ group turns, a measured coupling is an average, and can be far smaller.", "The remaining notes are on the crystal's structure and ground state.", "In a wide-gap oxide of Ti, V, Nb, Ta, Mo or W, the gap in r²SCAN is typically 0 to 15% below the measured edge of absorption, by our tests."], "structure": {"cell": {"a": 5.166, "b": 8.725, "c": 9.787, "alpha": 73.41, "beta": 85.64, "gamma": 85.23}, "sites": [["Ti", "2i", 0.0541, 0.3721, 0.3058], ["Ti", "2i", 0.2658, 0.7629, 0.1608], ["H", "2i", 0.1462, 0.852, 0.4621], ["H", "2i", 0.2323, 0.6611, 0.9019], ["H", "2i", 0.4174, 0.5481, 0.8246], ["H", "2i", 0.3731, 0.7898, 0.5605], ["P", "2i", 0.2197, 0.172, 0.068], ["P", "2i", 0.2489, 0.3172, 0.6206], ["O", "2i", 0.0414, 0.7777, 1.0017], ["O", "2i", 0.031, 0.2176, 0.7083], ["O", "2i", 0.2031, 0.225, 0.206], ["O", "2i", 0.1883, 0.8224, 0.5616], ["O", "2i", 0.1912, 0.4952, 0.611], ["O", "2i", 0.2416, 0.5354, 0.2131], ["O", "2i", 0.2446, 0.6012, 0.8308], ["O", "2i", 0.2685, 0.2954, 0.4686], ["O", "2i", 0.2763, 0.9918, 0.1049], ["O", "2i", 0.4388, 0.2583, 0.9686], ["O", "2i", 0.4901, 0.7442, 0.3151]], "relaxed_in": "r²SCAN", "starting_structure": "a measured one from the Crystallography Open Database"}, "values": {"sites": {"Ti1": {"Vzz_1e21_V_per_m2": 3.14, "asymmetry": 0.59, "Vzz_axis": "towards a neighbouring O", "isotope": "49Ti", "quadrupole_coupling_size_MHz": 18.8, "highest_NQR_line_MHz": 3.87}, "Ti2": {"Vzz_1e21_V_per_m2": -2.25, "asymmetry": 0.47, "Vzz_axis": "towards a neighbouring O", "isotope": "49Ti", "quadrupole_coupling_size_MHz": 13.4, "highest_NQR_line_MHz": 2.81}, "H1": {"Vzz_1e21_V_per_m2": 4.02, "asymmetry": 0.11, "isotope": "2H", "quadrupole_coupling_size_MHz": 0.277, "highest_NQR_line_MHz": 0.216}, "H2": {"Vzz_1e21_V_per_m2": 3.5, "asymmetry": 0.14, "isotope": "2H", "quadrupole_coupling_size_MHz": 0.242, "highest_NQR_line_MHz": 0.19}, "H3": {"Vzz_1e21_V_per_m2": 3.57, "asymmetry": 0.13, "isotope": "2H", "quadrupole_coupling_size_MHz": 0.247, "highest_NQR_line_MHz": 0.193}, "H4": {"Vzz_1e21_V_per_m2": 3.76, "asymmetry": 0.12, "isotope": "2H", "quadrupole_coupling_size_MHz": 0.26, "highest_NQR_line_MHz": 0.203}, "P1": {"Vzz_1e21_V_per_m2": 0.67, "asymmetry": 0.5}, "P2": {"Vzz_1e21_V_per_m2": -0.78, "asymmetry": 0.37}, "O1": {"Vzz_1e21_V_per_m2": 9.54, "asymmetry": 0.3, "isotope": "17O", "quadrupole_coupling_size_MHz": 5.91, "highest_NQR_line_MHz": 1.74}, "O2": {"Vzz_1e21_V_per_m2": 8.9, "asymmetry": 0.19, "isotope": "17O", "quadrupole_coupling_size_MHz": 5.51, "highest_NQR_line_MHz": 1.64}, "O3": {"Vzz_1e21_V_per_m2": 9.05, "asymmetry": 0.27, "isotope": "17O", "quadrupole_coupling_size_MHz": 5.6, "highest_NQR_line_MHz": 1.66}, "O4": {"Vzz_1e21_V_per_m2": -14.1, "asymmetry": 0.76, "isotope": "17O", "quadrupole_coupling_size_MHz": 8.74, "highest_NQR_line_MHz": 2.41}, "O5": {"Vzz_1e21_V_per_m2": 9.16, "asymmetry": 0.17, "isotope": "17O", "quadrupole_coupling_size_MHz": 5.67, "highest_NQR_line_MHz": 1.69}, "O6": {"Vzz_1e21_V_per_m2": -1.34, "asymmetry": 0.62, "isotope": "17O", "quadrupole_coupling_size_MHz": 0.828, "highest_NQR_line_MHz": 0.233}, "O7": {"Vzz_1e21_V_per_m2": -14.7, "asymmetry": 0.6, "isotope": "17O", "quadrupole_coupling_size_MHz": 9.07, "highest_NQR_line_MHz": 2.57}, "O8": {"Vzz_1e21_V_per_m2": 9.06, "asymmetry": 0.46, "isotope": "17O", "quadrupole_coupling_size_MHz": 5.61, "highest_NQR_line_MHz": 1.62}, "O9": {"Vzz_1e21_V_per_m2": 9.56, "asymmetry": 0.02, "isotope": "17O", "quadrupole_coupling_size_MHz": 5.92, "highest_NQR_line_MHz": 1.77}, "O10": {"Vzz_1e21_V_per_m2": 9.38, "asymmetry": 0.1, "isotope": "17O", "quadrupole_coupling_size_MHz": 5.81, "highest_NQR_line_MHz": 1.74}, "O11": {"Vzz_1e21_V_per_m2": 9.44, "asymmetry": 0.18, "isotope": "17O", "quadrupole_coupling_size_MHz": 5.84, "highest_NQR_line_MHz": 1.74}}}, "ground_state": {"method": "r²SCAN", "program": "dft", "energy_above_hull_meV_per_atom": 0, "magnetic_order": "none"}, "run_times": {"this_property": ["r²SCAN single point with electric field gradients (38 atoms, 105 k-points): 19 s on 16 vCPUs (AMD EPYC)."]}}